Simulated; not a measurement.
{"formula": "CuIn2PS2", "space_group": "I-4m2", "property": "point defect", "of": {"defect": "F on S's site"}, "method": {"name": "HSE06 supercell at one k-point, with the atoms held where r²SCAN left them after a search in PBEsol, and corrected for its size", "program": "VASP 6.6.1, with our DFT code for the band gap and the permittivities, and pydefect 0.10.1 for the correction", "known_error": "Twenty donors' levels were 0.13 eV from measured ones on average, but the eight deeper than 0.1 eV were 0.3 off and the worst 1.2."}, "notes": ["Only the nearest neighbours are listed, so longer bonds may be left out.", "The remaining notes are on the crystal's structure and ground state.", "r²SCAN puts Cu's and Ag's filled d levels too high, so such a compound's gap is typically 0.6 to 1.1 eV too narrow, and can close."], "caution": "Some of these results are doubtful; see the notes after them.", "values": {"host_band_gap_eV": 0.98, "stable_charges": [1, 0], "further_charges_may_be_stable": true, "transition_levels": [{"charges": "+1/0", "above_valence_band_eV": null, "below_conduction_band_eV": null}]}, "structure": {"cell": {"a": 4.039, "c": 16.707}, "sites": [["Cu", "2a", 0, 0, 0], ["In", "4e", 0, 0, 0.3409], ["P", "2c", 0, 0.5, 0.25], ["S", "4f", 0, 0.5, 0.5699]], "relaxed_in": "r²SCAN", "starting_structure": "a calculated one, made by putting other elements into a structure from the Materials Project or the Crystallography Open Database and relaxing it with the learned potential PET-OMat"}, "ground_state": {"method": "r²SCAN", "program": "our DFT code", "energy_above_hull_meV_per_atom": 16, "magnetic_order": "none"}, "notes_on_the_results": {"notes": ["Charges from +1 to −1 were calculated, in a supercell of 54 atoms whose images lie 12.0 Å apart. There, at one mean-value k-point, away from Γ, VASP relaxed eleven defect structures with PBEsol, and then, with r²SCAN, the best at each charge that the defect held. A relaxation stops, often at its first step in the second functional, once it is predicted to gain under 4 meV more in the first or 8 meV in the second, and that gain is counted. One that runs out of steps may have up to 50 meV left. The size correction (after Kumagai and Oba) uses a static permittivity of 11.1 to 11.8 by axis, from our DFT code's perturbation theory with r²SCAN. That functional gives this crystal a direct gap of only 0.22 eV, so the permittivity is a rough one, from a coarse k-mesh that avoids the points of high symmetry.", "VASP then ran HSE06 on three of the defect's structures and on the perfect cell, with the atoms held. Those are the states that were stable in r²SCAN or might become so, and the hybrid hasn't tested any other charge. The valence-band top is the perfect cell's highest level, moved by r²SCAN's step from its k-point to the true top, and the gap of 1.0 eV is HSE06's by our DFT code.", "As the Fermi level rises through the gap, the defect's charge goes from +1 to 0. (+1/0) isn't settled: at a charge of 0, not every starting structure settled in the search for a distortion that traps its electron. It isn't known whether the defect can turn negative.", "Counting from the valence-band top, the study from r²SCAN's energies, in the same gap, has (+1/0) not settled.", "At a charge of +1, it has 2 In at 2.19 Å, where S had 2 Cu at 2.33 Å and 2 In at 2.51 Å (of which 2 Cu are now 3.38 to 3.51 Å away), and lies 0.8 Å off the site.", "These further numbers aren't settled. By HSE06's own states, at +1, 0 and −1, (+1/0) lies 0.55 eV inside the conduction band. The energy of so spread an electron depends on the cell. At its one k-point, the perfect crystal's lowest empty level lies 1.03 eV above the conduction-band bottom, and the electron gains up to 0.11 eV by exchange with itself."]}, "run_times": {"this_property": ["Our DFT code, r²SCAN single point (6 atoms, 64 k-points): 7 s on 4 vCPUs (AMD EPYC).", "Our DFT code, HSE06 single point with band energies, 2 runs (6 atoms, 147 k-points): 39 s (bands at 1 k-point) and 53 s (bands at 3 k-points) on 16 vCPUs (AMD EPYC).", "Our DFT code, HSE06 single point (6 atoms, 147 k-points): 48 s on 16 vCPUs (Intel Xeon).", "Our DFT code, r²SCAN single point with band energies (6 atoms, 147 k-points, bands at 4 k-points): 7 s on 4 vCPUs (AMD EPYC).", "Our DFT code, r²SCAN DFPT permittivity and Born charges with their ground state (6 atoms, 64 k-points): 2.6 min on 4 vCPUs (AMD EPYC).", "Our DFT code, r²SCAN DFPT Γ-point phonons with their ground state (6 atoms, 64 k-points): 11 min on 4 vCPUs (AMD EPYC).", "pydefect, finite-size charge corrections, 15 runs: 2 to 3 s each on 4 vCPUs, summing to 34 s.", "Its runs, timed or not, include those on the perfect crystal, and the semilocal search for the defect's structures."]}}